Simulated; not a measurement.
{"formula": "V5Ge3", "space_group": "I4/mcm", "property": "relaxed structure and ground state", "method": {"name": "PBE0", "program": "dft", "in_general": "The crystal is relaxed with density functional theory in a plane-wave PAW code, using PBE0, a hybrid functional with a quarter of exact exchange, with spin. DFT starts from a learned potential's guess (PET-MAD or PET-OMat) where that lies near the starting structure, and from the starting structure too where the guess goes far. A few collinear magnetic orders are tried wherever a moment survives, and the relaxation keeps the starting symmetry unless such an order lowers it. All this is at 0 K, for perfectly ordered crystals, without zero-point energy, spin–orbit coupling, a Hubbard U or long-range dispersion forces. Here r²SCAN relaxes each crystal first and searches its magnetic orders. PBE0 then relaxes it again on a coarser k-mesh, and its energy is corrected to the usual mesh by the change that r²SCAN shows between the two. In HSE06, where we tested it, that leaves an error of about 2 meV per atom in an insulator, and up to 20 in a metal. Where both functionals give a crystal no moments and a gap of over 0.15 eV, and r²SCAN shows that the coarser mesh displaces its structure, that is corrected in the same way."}, "caution": "Some of these results are doubtful; see the notes after them.", "values": {"volume_Å3_per_atom": 14.22, "density_g_per_cm3": 6.9, "formation_energy_eV_per_atom": -0.58, "band_gap_eV": 0.0, "magnetic_order": "antiferromagnetic", "net_spin_moment_μB_per_formula_unit": 0.0, "largest_atomic_spin_moment_μB": 1.87}, "structure": {"cell": {"a": 9.695, "c": 4.841}, "sites": [["V", "4b", 0, 0.5, 0.25], ["V", "16k", 0.0769, 0.2263, 0], ["Ge", "4a", 0, 0, 0.25], ["Ge", "8h", 0.1639, 0.6639, 0]], "relaxed_in": "PBE0", "starting_structure": "a calculated one from the Materials Project", "before_relaxation": {"space_group": "I4/mcm", "cell": {"a": 9.576, "c": 4.853}, "sites": [["V", "4b", 0, 0.5, 0.25], ["V", "16k", 0.0749, 0.2286, 0], ["Ge", "4a", 0, 0, 0.25], ["Ge", "8h", 0.1664, 0.6664, 0]]}}, "notes_on_the_results": {"notes": ["Relaxed V₅Ge₃: space group I4/mcm, 16 atoms in the primitive cell, 14.22 Å³ per atom, 6.90 g/cm³", "Neighbours: V1 has 10 V (2 at 2.42 and 8 at 3.01 Å) and 4 Ge at 2.55 Å. V2 has 6 Ge at 2.57 to 2.78 Å and 9 V at 2.70 to 3.28 Å. Ge1 has 2 Ge at 2.42 Å and 8 V at 2.61 Å. Ge2 has 10 V at 2.55 to 2.78 Å.", "Formation energy: −0.580 eV per atom, from bcc V (space group Im-3m, ferromagnetic in the lowest state that our search found in PBE0, unlike the real metal) and Ge (space group Fd-3m).", "Magnetism: antiferromagnetic, with no net moment. Spins are opposed in all of the V2–V2 pairs at 2.70 Å and in all at 2.84 Å. The moments within atomic spheres, whose radii are about 0.4 of each atom's shortest bond and so grow with it, are V2 ±1.87 μB. This order is the lowest that a search in r²SCAN found from eight collinear starts. PBE0 didn't give both parallel and opposed spins in states that can be compared, so no energy between orders is given. In r²SCAN itself, the best order with opposed spins lies 20 meV per magnetic atom below the state without moments.", "PBE0 began from r²SCAN's result, and ran on a coarser k-mesh. r²SCAN makes this crystal a metal, unlike PBE0, so it can't correct the energy for that mesh, which may leave it off by a few meV per atom.", "r²SCAN had relaxed the crystal to 13.85 Å³ per atom.", "Band gap (PBE0): none, or under 0.05 eV. The band edges aren't followed once the gap has closed, so how far the bands overlap or have crossed is unknown."]}, "run_times": {"this_calculation": ["r²SCAN single point, 11 runs: from 10 s (16 atoms, 45 k-points, spin-polarised) to 4.4 min (32 atoms, 80 k-points, spin-polarised, light settings) on 4 vCPUs, summing to 11 min.", "r²SCAN single point, 2 runs (16 atoms, spin-polarised): 16 s (375 k-points) and 20 s (160 k-points, light settings) on 16 vCPUs.", "r²SCAN relaxation (16 atoms, 160 k-points, 6 steps): 23 s on 4 vCPUs (Intel Xeon Platinum 8488C).", "r²SCAN relaxation (16 atoms, 160 k-points, spin-polarised, 6 steps): 21 s on 16 vCPUs (Intel Xeon).", "PBE0 single point (16 atoms, 81 k-points, spin-polarised): 2.9 min on 32 vCPUs (AMD EPYC).", "PBE0 single point (16 atoms, 81 k-points, spin-polarised): 2.1 min on 16 vCPUs (AMD EPYC).", "PBE0 single point (16 atoms, 81 k-points, spin-polarised): 14 min on 32 vCPUs (AMD EPYC).", "PBE0 single point, 2 runs (16 atoms, 81 k-points): 5.0 min and 32 min (spin-polarised) on 16 vCPUs (Intel Xeon).", "PBE0 relaxation (16 atoms, 81 k-points, spin-polarised, 7 steps): 5.0 min on 32 vCPUs (AMD EPYC).", "r²SCAN single point with band energies (16 atoms, 375 k-points, bands at 169 k-points, spin-polarised): 43 s on 16 vCPUs (AMD EPYC).", "PBE0 single point with band energies, 3 runs (16 atoms, 81 k-points, spin-polarised): from 3.9 min (bands at 7 k-points) to 8.0 min (bands at 3 k-points) on 16 vCPUs, summing to 19 min.", "Together these used 28 vCPU-hours."]}}